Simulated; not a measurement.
{"formula": "Zr4C3", "space_group": "C2/m", "property": "optical response and colour of a metal", "method": {"name": "r²SCAN", "program": "dft", "known_error": "In our tests on 21 metals, its reflectance near 633 nm missed the measured one by 4 percentage points in the median, but by 19 to 28 in copper, TiN and AuAl₂, and in an earlier test by 38 in VN."}, "notes": ["The spectrum is that of independent particles, without local fields or spin–orbit coupling. The free electrons' damping isn't calculated, but taken as 0.1 eV. The transitions between bands are smeared by 0.1 eV, and their lifetimes, which would smooth peaks and dips, are left out.", "A reflectance is a flat surface's at normal incidence, and the colour is that of its mirror reflection in daylight. They and ε are means over polarisations. The film is free-standing and has that mean ε, and the sunlight is AM1.5G. The sphere is far smaller than the wavelength, and a value for a range is a mean over photon energy.", "The lowest plasmon is taken as the first energy at which ε₁ rises through zero with an ε₂ under 2, or under 5 if that zero is sharp. The strongest peak of energy loss can lie far higher. Over 8 eV ε₁ often grazes zero, so the plasmon can be many eV wide, and another zero could have counted. Its energy hasn't been tested against measurement."], "structure": {"cell": {"a": 12.284, "b": 3.345, "c": 5.713, "beta": 117.31}, "sites": [["Zr", "4i", 0.1315, 0, 0.4598], ["Zr", "4i", 0.3724, 0, 0.0298], ["C", "2a", 0, 0, 0], ["C", "4i", 0.2597, 0, 0.2652]], "relaxed_in": "r²SCAN", "starting_structure": "a calculated one from the Alexandria database"}, "values": {"unscreened_plasma_energy_of_free_electrons_eV": 3.25, "least_unscreened_plasma_energy_over_polarisations_eV": 2.89, "polarisation_of_plasmon_and_onset": "in the direction in which the crystal conducts best", "lowest_plasmon_eV": 16.61, "interband_onset_eV": null, "reflectance_percent": {"450 nm": 39, "550 nm": 40, "633 nm": 43, "650 nm": 43}, "permittivity_at_633_nm": {"ε1": 5.7, "ε2": 14}, "interband_ε2": {"0.5 eV": 35, "0.75 eV": 26, "1 eV": 22, "1.25 eV": 17, "1.5 eV": 14, "2 eV": 14, "3 eV": 11, "5 eV": 9.1}, "colour_CIELAB": {"L*": 70, "a*": 1, "b*": 2, "C*": 3}, "sunlight_absorbed_by_an_opaque_piece_percent": 53, "daylight_through_a_10_nm_film_percent": 34, "width_of_hyperbolic_range_eV": 0.0, "absorption_of_a_small_sphere_in_water_um2_per_um3": {"400 to 700 nm": 14, "700 to 1350 nm": 6.8}, "mean_interband_ε2_from_800_to_2500_nm": 22}, "ground_state": {"method": "r²SCAN", "program": "dft", "energy_above_hull_meV_per_atom": 116, "magnetic_order": "none"}, "notes_on_the_results": {"notes": ["The free electrons' plasma energy is 3.25 eV (3.7 at 9° from a, 3.1 along b and 2.9 nearly perpendicular to the ab plane). The plasmon is given for light polarised in the direction in which the crystal conducts best. That polarisation's ε₁ first rises through zero at 1.79 eV, but with an ε₂ of 12 that is too damped to count as a plasmon. The lowest zero that is sharp, or has little loss, is the plasmon at 16.61 eV.", "For light polarised in the direction in which the crystal conducts best, the ε₂ of the transitions between bands is already over 1 at 0.3 eV, the lowest energy that is looked at, so no onset is given. A clear window, in which it stays under 1 just above the plasmon, is looked for only where the plasmon lies under 5 eV.", "The absorption of a small sphere of it in water has no strong, clear peak between 0.5 and 5 eV, but rises to 45 μm² per μm³ by 5 eV. The sphere's plasmon needs ε₁ near −3.5 and a small ε₂.", "From 6.66 eV to 7.92 eV, ε₁ is negative for one polarisation and positive for another, and that is the widest of several such stretches. But to count as hyperbolic it has to be larger in size than ε₂ in both, and no such range is 0.05 eV wide. Within that stretch it comes nearest at 7.60 eV, where ε is −2.3 + 6.0i nearly perpendicular to the bc plane and 1.0 + 6.7i at 7° from c."]}, "run_times": {"this_property": ["r²SCAN single point with independent-particle optics (7 atoms, 648 k-points, 53 empty bands): 22 min on 4 vCPUs (AMD EPYC)."]}}